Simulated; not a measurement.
{"formula": "K3RuO4F", "space_group": "I4/mcm", "property": "relaxed structure and formation energy", "method": {"name": "r²SCAN", "program": "dft", "known_error": "On oxides and halides in our tests, it missed measured formation enthalpies by 0.07 eV per atom and volumes by 1% on average. Its competing phases and elements may have used any of our builds. Put on one zero, their energies agreed within 0.13 meV per atom in nine of ten, but about one magnetic run in fifty ended in another state."}, "notes": ["A learned potential took the relaxation's first steps, and DFT finished it. No distortion of lower symmetry was looked for, except any that an order of spins or orbitals brings, so the crystal may be unstable against one.", "The hull is built from a list of measured and predicted phases of these elements, in the same method. Most of those were relaxed by a learned potential and then loosely by DFT, which in a few left the potential's cell as it was.", "In our tests the cohesive energies of 22 transition metals missed by 0.4 eV per atom on average, and a compound carries its elements' errors in proportion.", "A label such as K1 counts that element's sites, in the structure's order.", "The formation energy is relative to bcc K, hcp Ru, O₂ molecules and F₂ molecules.", "Our list of phases has no other structure of this formula, so none was compared.", "The calculation leaves out spin–orbit coupling, which is strong on Ru, and can change or remove the moments, and with them the order and any gap.", "r²SCAN can choose the wrong magnetic order, or give one to a crystal that really has none."], "caution": "Some of these results are doubtful; see the notes after them.", "values": {"formation_energy_eV_per_atom": -1.794, "energy_above_hull_meV_per_atom": 29, "cohesive_energy_eV_per_atom": 4.14, "band_gap_eV": 1.36, "gap_is_direct": false, "least_direct_gap_eV": 1.39, "density_g_per_cm3": 3.2, "volume_Å3_per_atom": 17.37, "magnetic_order": "antiferromagnetic", "kind_of_order_is_decided_in_this_method": true, "net_moment_μB_per_formula_unit": 0.0, "dimensions_of_bonding": 3, "is_polar": false, "nearest_neighbours_Å": {"Ru–O": 1.77, "K–F": 2.64, "K–O": 2.66}, "neighbours": {"K1": "8 O at 3.00 Å and 2 F at 3.00 Å", "K2": "2 F at 2.64 Å and 6 O (2 at 2.66 and 4 at 3.03 Å)", "Ru": "4 O at 1.77 Å [RuO₄ tetrahedron, angles 105 to 112°]", "O": "1 Ru at 1.77 Å and 5 K (1 at 2.66, 2 at 3.00 and 2 at 3.03 Å)", "F": "6 K (4 at 2.64 and 2 at 3.00 Å)"}, "shortest_distances_of_other_pairs_Å": {"K–Ru": 3.53, "K–K": 3.73}, "lowest_mixture_of_other_formulas": [{"formula": "K2RuO4", "space_group": "P2_1/c", "share_of_atoms": 0.778, "formation_energy_eV_per_atom": -1.506, "structure_is_by_analogy": true}, {"formula": "KF", "space_group": "Fm-3m", "share_of_atoms": 0.222, "formation_energy_eV_per_atom": -2.929, "structure_is_from": "the Materials Project"}], "energy_above_that_mixture_meV_per_atom": 29}, "structure": {"cell": {"a": 7.222, "c": 11.99}, "sites": [["K", "4a", 0, 0, 0.25], ["K", "8h", 0.1827, 0.6827, 0], ["Ru", "4b", 0, 0.5, 0.25], ["O", "16l", 0.1379, 0.6379, 0.3394], ["F", "4c", 0, 0, 0]], "relaxed_in": "r²SCAN", "before_relaxation": {"source": "a calculated one from the Open Quantum Materials Database", "space_group": "I4/mcm", "cell": {"a": 7.217, "c": 11.746}, "sites": [["K", "4a", 0, 0, 0.25], ["K", "8h", 0.18, 0.68, 0], ["Ru", "4b", 0, 0.5, 0.25], ["O", "16l", 0.1401, 0.6401, 0.3424], ["F", "4c", 0, 0, 0]]}}, "notes_on_the_results": {"notes": ["The band gap is indirect, from the zone-boundary point k = (0.5, 0, 0.5) to Γ. The least direct gap lies at the zone-boundary point k = (0.5, 0, 0.5). Here k is in the reciprocal axes of the conventional cell.", "Without a U, the gap in r²SCAN of a compound with moments on an open d shell can be several times too narrow."]}, "run_times": {"relaxation_and_ground_state": ["The learned potential PET-MAD, first guess at the structure, which DFT may not use (18 atoms): 13 s on 4 vCPUs (AMD EPYC).", "r²SCAN single point, 11 runs: from 12 s (18 atoms, 32 k-points, light settings) to 61 s (18 atoms, 5×5×5 k-mesh, spin-polarised) on 4 vCPUs (Intel Xeon), summing to 5.8 min.", "r²SCAN single point (36 atoms, 32 k-points, spin-polarised, light settings): 28 s on 16 vCPUs (Intel Xeon).", "r²SCAN relaxation (18 atoms, 32 k-points, spin-polarised, 5 steps): 7 s on 16 vCPUs (AMD EPYC).", "r²SCAN single point with band energies, 2 runs (18 atoms, 5×5×5 k-mesh, spin-polarised): 14 s (bands at 43 k-points) and 26 s (bands at 28 k-points) on 16 vCPUs.", "Together these used 44 vCPU-minutes."]}}